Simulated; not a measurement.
{"formula": "C6H7N3O", "space_group": "C2/c", "property": "relaxed structure and formation energy", "method": {"name": "r²SCAN+rVV10", "program": "dft", "known_error": "On molecular and organic crystals with hydrogen in our tests, none with a Hubbard U, it put 14 formation energies 0.1 eV per atom below their measured enthalpies, and made volumes 5% too small, on average. Its competing phases and elements may have used any of our builds. Put on one zero, their energies agreed within 0.13 meV per atom in nine of ten, but about one magnetic run in fifty ended in another state."}, "notes": ["The hull is built from a list of measured and predicted phases of these elements, in the same method. Most of those were relaxed by a learned potential and then loosely by DFT, which in a few left the potential's cell as it was.", "The formation energy leaves out zero-point energy, which matters with so much hydrogen, and in our tests those of compounds rich in N–H bonds lay 0.06 to 0.19 eV per atom below their measured enthalpies.", "The cohesive energy is relative to free atoms, and not to free molecules.", "An organic compound can lie far above the hull and still keep, since its bonds change only over high barriers.", "The groups are judged by their atoms' distances, and leave out bonds to metals.", "A label such as C1 counts that element's sites, in the structure's order.", "The formation energy is relative to graphite, H₂ molecules, O₂ molecules and N₂ molecules.", "In a crystal of molecules, the gap in r²SCAN+rVV10 was typically 35 to 45% narrower than by G₀W₀ in our tests."], "values": {"formation_energy_eV_per_atom": -0.128, "energy_above_hull_meV_per_atom": 228, "cohesive_energy_eV_per_atom": 4.82, "band_gap_eV": 3.07, "gap_is_direct": true, "least_direct_gap_eV": 3.07, "density_g_per_cm3": 1.55, "volume_Å3_per_atom": 8.64, "magnetic_order": "none", "covalent_groups_of_non_metals_per_formula_unit": {"C6H7N3O": 1}, "dimensions_of_bonding": 0, "is_polar": false, "nearest_neighbours_Å": {"H–N": 1.02, "C–H": 1.08, "C–O": 1.24, "C–N": 1.34}, "neighbours": {"C1": "1 O at 1.24 Å, 1 N at 1.34 Å and 1 C at 1.49 Å", "C2": "1 N at 1.34 Å and 2 C at 1.39 and 1.49 Å", "C3": "1 H at 1.09 Å, 1 N at 1.34 Å and 1 C at 1.39 Å (N–C–C 123°)", "C4, C5 and C6": "1 H at 1.08 to 1.09 Å and 2 C at 1.39 Å (C–C–C 118 to 119°)", "H1": "1 N at 1.02 Å, facing 1 N at 2.11 Å (N–H···N 153°)", "H2 and H3": "1 N at 1.02 Å, facing 1 O at 2.10 to 2.15 Å (N–H···O 140 to 152°)", "H4, H5, H6 and H7": "1 C at 1.08 to 1.09 Å", "O": "1 C at 1.24 Å", "N1": "1 H at 1.02 Å, 1 C at 1.34 Å and 1 N at 1.41 Å (C–N–N 120°)", "N2": "2 H at 1.02 Å (103° apart) and 1 N at 1.41 Å", "N3": "2 C at 1.34 Å (117° apart)"}, "lowest_mixture_of_other_formulas": [{"formula": "NH4CH2O2N", "space_group": "Ibam", "share_of_atoms": 0.324, "formation_energy_eV_per_atom": -0.731, "structure_is_from": "the Materials Project"}, {"formula": "C", "share_of_atoms": 0.294}, {"formula": "NH3", "space_group": "P2_13", "share_of_atoms": 0.235, "formation_energy_eV_per_atom": -0.365, "structure_is_from": "the Materials Project"}, {"formula": "C3H6N6", "space_group": "P2_1/c", "share_of_atoms": 0.147, "formation_energy_eV_per_atom": -0.23}], "energy_above_that_mixture_meV_per_atom": 228}, "measured": ["Measured at an unlisted temperature: a = 19.222 Å, b = 3.899 Å, c = 18.115 Å and β = 107.09° (Zareef et al., Zeitschrift für Kristallographie - New Crystal Structures 221, 307, 2006; COD 8101990). The relaxed volume is 9.4% smaller. In the measured cell, the relaxed fractional coordinates put every atom but H within 0.13 Å of its measured place, and every H within 0.33 Å. A measured place of H is often rough, above all where it was found with X-rays, which hardly see H and put it too near the atom that it is bonded to.", "Measured: volume 9.77 Å³/atom (292 K, diffraction).", "Measured: volume 9.54 Å³/atom (293 K, diffraction)."], "structure": {"cell": {"a": 18.933, "b": 3.674, "c": 17.704, "beta": 107.37}, "sites": [["C", "8f", 0.0578, 0.1358, 0.4098], ["C", "8f", 0.1167, -0.0016, 0.3766], ["C", "8f", 0.1528, 0.265, 0.7772], ["C", "8f", 0.1891, 0.0167, 0.4254], ["C", "8f", 0.2271, 0.2516, 0.8218], ["C", "8f", 0.2458, 0.1051, 0.8973], ["H", "8f", 0.0244, -0.008, 0.1914], ["H", "8f", 0.0484, 0.413, 0.0678], ["H", "8f", 0.0871, 0.0207, 0.0788], ["H", "8f", 0.1363, 0.3838, 0.7182], ["H", "8f", 0.1987, 0.1275, 0.484], ["H", "8f", 0.1968, 0.4136, 0.0668], ["H", "8f", 0.2305, 0.1466, 0.2022], ["O", "8f", 0.0743, 0.2879, 0.4754], ["N", "8f", 0.0121, 0.0829, 0.1345], ["N", "8f", 0.0712, 0.2221, 0.1101], ["N", "8f", 0.0981, 0.1386, 0.8032]], "relaxed_in": "r²SCAN+rVV10", "before_relaxation": {"source": "a measured one from the Crystallography Open Database", "space_group": "C2/c", "cell": {"a": 19.222, "b": 3.899, "c": 18.115, "beta": 107.09}, "sites": [["C", "8f", 0.0593, 0.1399, 0.411], ["C", "8f", 0.1172, 0.0061, 0.3776], ["C", "8f", 0.1509, 0.2431, 0.7793], ["C", "8f", 0.1886, 0.0166, 0.4242], ["C", "8f", 0.2239, 0.2387, 0.8217], ["C", "8f", 0.2432, 0.104, 0.895], ["H", "8f", 0.0174, 0.044, 0.1782], ["H", "8f", 0.0534, 0.416, 0.0821], ["H", "8f", 0.0771, 0.089, 0.0774], ["H", "8f", 0.1383, 0.3371, 0.7299], ["H", "8f", 0.1998, 0.103, 0.4742], ["H", "8f", 0.2082, 0.406, 0.0755], ["H", "8f", 0.2409, 0.1747, 0.1991], ["O", "8f", 0.0756, 0.2654, 0.4765], ["N", "8f", 0.0092, 0.1121, 0.1339], ["N", "8f", 0.0685, 0.24, 0.1101], ["N", "8f", 0.0974, 0.119, 0.8055]]}}, "notes_on_the_results": {"notes": ["DFT reaches this structure both by itself and after a learned potential has taken the relaxation's first steps. No distortion of lower symmetry was looked for, except any that an order of spins or orbitals brings, so the crystal may be unstable against one.", "Its volume ends 9% smaller than in the measured structure from which it began. The calculation leaves out thermal and zero-point expansion.", "The strongest bonds, judged by their lengths, form separate C₆H₇ON₃ groups, and the shortest contact between those is H–H at 2.06 Å. Between atoms other than H it is O–N at 3.00 Å.", "Another structure of this formula, in space group C2/c too, made of separate C₆H₇ON₃ molecules whose atoms are bonded differently, lies 40 meV per atom above the crystal.", "No moments survive from a start with parallel spins.", "The band gap is direct, at a point near k = (0, 0.5, 0). The valence bands are as high at the zone-boundary point k = (0.5, 0.5, 0), to within 0.01 eV. The conduction bands are as low at the zone-boundary point k = (0.5, 0.5, −0.5), to within 0.01 eV. Here k is in the reciprocal axes of the conventional cell."]}, "run_times": {"relaxation_and_ground_state": ["The learned potential PET-MAD, first guess at the structure, which DFT may not use (68 atoms): 27 s on 4 vCPUs (AMD EPYC).", "r²SCAN+rVV10 single point, 2 runs (68 atoms, 20 k-points, spin-polarised): 10 to 18 s each on 16 vCPUs.", "r²SCAN+rVV10 relaxation, 5 runs (68 atoms): from 4 s (24 k-points, 2 steps) to 37 s (20 k-points, 14 steps) on 16 vCPUs, summing to 1.7 min.", "r²SCAN+rVV10 single point with band energies, 2 runs (68 atoms, 24 k-points): 19 s (bands at 35 k-points) and 28 s (bands at 51 k-points) on 16 vCPUs (Intel Xeon).", "Together these used 50 vCPU-minutes."]}}